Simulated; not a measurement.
{"formula": "CaMoO3", "space_group": "Pnma", "property": "core-level binding energy in X-ray photoemission", "of": {"line": "Ca 2p3/2"}, "method": {"name": "HSE06 without the valence electrons' spin–orbit coupling, with a core electron taken out of one atom in a supercell of 80 atoms, and the valence electrons relaxed (ΔSCF)", "program": "dft", "known_error": "In our tests without moments, this calculation in HSE06 missed 25 measured lines of B to Ti by 0.45 eV on average, mostly on the low side."}, "notes": ["The spins were started in the crystal's antiferromagnetic order, but without its U.", "Counted from the valence band's top, an energy tells as much of that top as of the atom's charge, and a spectrum that is counted from the Fermi level would lie higher.", "The energies are the calculation's own, with no measured line to set their scale. In the supercell, the DFT code's search for a lower state of the electrons was off. Satellites, vibrations and surfaces are left out.", "The remaining notes are on the crystal's structure and ground state.", "A real form can lie above another if it is made at high pressure or temperature. DFT can also misrank two forms, as r²SCAN puts rutile above anatase, and hcp Co above bcc.", "The gap in r²SCAN+U may be too narrow, but a U on Mo or W can also open a gap in a crystal that is really a metal.", "r²SCAN+U can choose the wrong magnetic order, or give one to a crystal that really has none."], "caution": "The crystal's structure or ground state is in some doubt; see the notes after the results.", "structure": {"cell": {"a": 5.666, "b": 7.728, "c": 5.479}, "sites": [["Ca", "4c", 0.054, 0.25, 0.4831], ["Mo", "4a", 0, 0, 0], ["O", "4c", 0.47, 0.25, 0.5969], ["O", "8d", 0.2102, 0.5517, 0.6932]], "relaxed_in": "r²SCAN+U (U = 2.7 eV on Mo)", "starting_structure": "a measured one from the Crystallography Open Database"}, "values": {"binding_energy_from_the_valence_band_top_eV": 345.04, "counted_from": "the valence band's top"}, "ground_state": {"method": "r²SCAN+U", "program": "dft", "energy_above_hull_meV_per_atom": 6, "magnetic_order": "antiferromagnetic", "kind_of_order_is_decided_in_this_method": false}, "notes_on_the_results": {"notes": ["The same calculation in plain r²SCAN gives 348.17 eV. Part of that difference is the core's own, and alike in all of the element's crystals.", "The hole leaves the supercell charged. The DFT code adds 0.33 eV for its periodic images, with the electrons' permittivity of 6.1 to 6.7 that it gives in PBEsol+U.", "The remaining notes are on the crystal's structure and ground state.", "The crystal lies 6 meV per atom above another structure of this formula, one from the Materials Project in space group P2_1/c, which starts out like this one and relaxes to a lower minimum.", "Against the structure on which the magnetic orders were first compared, the lowest one's relaxation strains the crystal by up to 2.0% and shifts atoms by up to 0.06 Å."]}, "run_times": {"this_property": ["HSE06 single point (20 atoms, 32 k-points, spin-polarised): 3.8 min on 16 vCPUs (AMD EPYC).", "PBEsol+U DFPT permittivity and Born charges with their ground state (20 atoms, 90 k-points, 144-point k-mesh for the field's response in a reduced basis, spin-polarised): 3.0 min on 16 vCPUs (AMD EPYC).", "pydefect, image-charge correction: 2 s on 4 vCPUs (AMD EPYC).", "HSE06 ΔSCF core-level binding energy from a ground state and a core-hole run (80 atoms, 2×2×2 k-mesh, spin-polarised): 49 min on 32 vCPUs (AMD EPYC).", "r²SCAN+U single point (20 atoms, 32 k-points, spin-polarised): 18 s on 4 vCPUs (AMD EPYC).", "r²SCAN single point (20 atoms, 32 k-points, spin-polarised): 33 s on 4 vCPUs (AMD EPYC).", "r²SCAN ΔSCF core-level binding energy from a ground state and a core-hole run (80 atoms, 2×2×2 k-mesh, spin-polarised): 5.0 min on 16 vCPUs (AMD EPYC).", "Together these used 30 vCPU-hours."]}}